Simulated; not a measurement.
{"material": "amorphous WO₃", "defect": "O vacancy", "method": "These results are calculated by density functional theory, in the hybrid HSE06 unless a key names another functional. The film is modelled by 6 periodic cells, with no surface, which were chosen from 7 for a low energy and a wide gap. First the learned potential PET-MAD-S 1.6 quenched them from the melt at about 70 K/ps, with springs to keep hot anions from pairing. r²SCAN then aged each by keeping whichever of over 100 local disturbances lowered it, and r²SCAN+rVV10 relaxed it to zero stress. Plain r²SCAN then relaxed its atoms once more. Each site is a random O atom of a cell. The film only relaxes about the defect, and isn't melted or annealed with it. The search can move the defect by a bond or more, and to another place at each charge. Our plane-wave PAW DFT code relaxed each charge at fixed volume and spin, first in r²SCAN (500 eV) from distorted starts and from the neighbouring charges' structures, and then in HSE06 (450 eV) from the best of those, at Γ. Spin–orbit coupling and zero-point motion are left out. Charged cells have Kumagai and Oba's correction, and vertical levels that of Gake et al., both in our own code, with the film's dielectric constants from perturbation theory in r²SCAN, at Γ in one to three of its cells. A carrier that is trapped away from the defect gets a point charge of its own, even in a neutral cell. Where such a neutral has one pair and no spin, the defect's point charge is shifted by the dipole of the ions' moves. With a distant carrier the correction is rough, and can be off by more than the error stated below.", "known_error": "In our tests, mostly on vacancies, H and main-group guests in oxides and nitrides, a site's thermodynamic level in HSE06 moved by 0.05 eV in VASP at the same structures (root mean square), by 0.2 in a cell four times as large, and by 0.2 with 60% more starts, which moved a mean of six sites by 0.1. Most hardly moved, and a few by 1 eV or more. Those starts moved HSE06's vertical levels by 0.4 eV, and formation energies in both HSE06 and r²SCAN by 0.2, apart from two sites in Si₃N₄. Where we compared them, HSE06's gaps of such cells lay from about 1.5 eV under measured ones (SiO₂ and AlN) to about 1 over (Nb₂O₅), so whether a level near an edge is in a real film's gap isn't settled.", "check_against_measurements": "In HSE06, eleven vertical levels in amorphous oxides were 0.9 eV from measured absorption, photoemission and detrapping energies (root mean square), which misses our bar of 0.6, though an absorption also has the attraction that these leave out. The error in a change was 1.2 eV, against 2.1 for predicting none. HSE06's thermodynamic levels in two silicate glasses failed against redox potentials in melts: under 80% of pairs were in order, and changes were worse than predicting none. A melt compensates each charge and these cells don't, and the errors follow the defect's charge, by about 1 eV for each unit.", "definitions": "A level is the Fermi level at which two relaxed charges are equal in energy, whatever barrier lies between them. A vertical level keeps the atoms of its first charge, and has no attraction between electron and hole. Each method's edges are its own highest filled and lowest empty levels of the same cell with nothing added. They can be tail states, and they and the film's own traps can lie on the miscoordinated atoms that a fast quench leaves. U is the level at which a charge gains an electron less that at which it loses one. It is given only at sites where every carrier is on or beside the defect, so its mean needn't be the difference of the mean levels. A carrier counts as spread if under about half of it lies in a sphere of 15 atoms' volume. So small a cell can't hold a shallow, hydrogen-like state. A state with no unpaired electron is spin-restricted. Some vertical levels' final states were also tried with two unpaired electrons, of parallel or opposed spins, and the lowest that is on or beside the defect counts. Each method has its own state of each charge, which is the lowest that it found before any correction, except that one with a spread carrier has to be 0.7 eV lower to count, and one with a carrier trapped elsewhere 0.5 eV. Charges that weren't tried can be lower, as the film itself can trap further carriers. A bond is any contact within 0.45 Å of the covalent radii's sum that no third atom bridges at over 80°. But two cations, or two anions, that have two N or O neighbours in common count as bonded only if they share a filled orbital near the gap. Formation energies have the Fermi level at the method's own valence edge, and exchange atoms with O₂ molecules. They leave out what the glass itself gained, where undoing the defect shows a gain. That as first relaxed is of the vacancy where it was made, with no search. An atom's spin or share is that in its Voronoi cell. Where a state lists contacts between the film's cations, two that have an N or O neighbour in common appear only if they share a filled orbital near the gap. A real bond can be missing from that list.", "charges_tried": ["+2", "+1", "0", "−1", "−2"], "site": "2 of 6", "place_angstrom": [1.27, 5.13, 7.83], "bonds_of_the_O_that_was_there_in_r2scan": "W at 1.92, W at 1.92 Å", "the_host_cells_atoms_by_number_of_bonds_in_r2scan": {"O": {"1": 19, "2": 58, "3": 4}, "W": {"5": 15, "6": 12}}, "structure_before_relaxing_made_from_the_r2scan_host": {"lattice_angstrom": [[9.794, -2.125, -1.981], [-2.135, 13.825, -0.435], [-2.049, -0.356, 15.87]], "positions_angstrom": {"O1": [0.78, 3.39, 9.56], "O2": [3.49, 8.09, 4.12], "O3": [7.04, 2.74, 9.49], "O4": [1.78, 6.83, 13.03], "O5": [-0.27, 7.88, 4.5], "O6": [2.2, 2.24, 11.39], "O7": [0.36, 8.74, 12.01], "O8": [5.17, 2.15, 13.73], "O9": [0.74, 8.05, 9.53], "O10": [2.7, 1.98, 8.86], "O11": [0.16, 4.12, 12.23], "O12": [7.6, 4.04, 3.63], "O13": [1.6, 5.73, 10.34], "O14": [3.06, 12.86, 13.17], "O15": [6.7, 0.85, 7.59], "O16": [-3.79, 3.27, 6.78], "O17": [1.76, 8.35, 6.34], "O18": [1.14, 0.55, 2.62], "O19": [4.11, 7.85, 7.88], "O20": [4.82, 11.45, 7.98], "O21": [-0.67, 11.83, 12.25], "O22": [6.52, 8.84, 3.23], "O23": [2.65, 3.65, 4.34], "O24": [5.3, 9.58, 9.91], "O25": [6.31, 9.47, 0.43], "O26": [5.66, 7.58, 5.26], "O27": [7.62, 1.53, 2.69], "O28": [-0.51, 7.17, 7.31], "O29": [4.57, 9.78, -1.5], "O30": [6.61, 11.49, 11.21], "O31": [6.63, 1.05, 11.46], "O32": [2.16, 10.66, 11.9], "O33": [4.09, 12.03, 10.43], "O34": [2.71, 9.66, 9.32], "O35": [6.29, 10.6, 5.08], "O36": [6.04, -1.4, 5.83], "O37": [7.24, 10.96, 8.69], "O38": [0.91, 2.49, 6.71], "O39": [-0.95, 12.37, 6.04], "O40": [4.49, 6.76, 13.22], "O41": [4.12, 0.53, 11.91], "O42": [4.49, 6.75, 10.45], "O43": [-1.43, 12.28, 0.73], "O44": [3.73, 10.32, 1.22], "O45": [3.11, 4.63, 12.0], "O46": [-1.84, 11.45, 8.54], "O47": [4.05, 9.77, 6.14], "O48": [-1.33, 9.64, 6.51], "O49": [4.67, 7.76, 1.75], "O50": [3.35, -2.22, 14.69], "O51": [6.8, 6.34, 3.0], "O52": [5.23, 2.81, 2.49], "O53": [-1.17, 12.67, 15.07], "O54": [3.34, 6.13, 5.99], "O55": [4.64, 10.45, 12.72], "O56": [8.07, -0.23, 9.7], "O57": [1.12, 7.19, -2.17], "O58": [-1.34, 3.92, 7.62], "O59": [4.84, 0.87, 9.53], "O60": [8.77, 12.58, -2.27], "O61": [6.22, 11.8, -0.82], "O62": [7.95, -0.48, 4.18], "O63": [2.14, -0.45, 10.26], "O64": [5.45, 3.62, 5.12], "O65": [0.21, 10.73, 9.99], "O66": [8.89, 9.77, 1.45], "O67": [9.02, -2.04, 2.27], "O68": [4.41, 5.65, 3.75], "O69": [6.64, -0.77, 1.62], "O70": [-0.5, 9.56, 14.3], "O71": [-0.48, 2.97, 0.3], "O72": [-2.44, 10.33, 10.89], "O73": [-2.66, 11.1, 14.05], "O74": [-1.06, 5.86, 9.65], "O75": [9.3, 0.35, 1.03], "O76": [1.97, 3.11, 1.66], "O77": [3.4, 3.76, 6.96], "O78": [1.06, 7.68, 15.47], "O79": [2.87, 8.23, 11.2], "O80": [6.25, 12.9, 6.28], "W81": [-1.37, 7.89, 5.78], "W82": [4.08, 8.39, 9.59], "W83": [7.8, 10.71, 0.57], "W84": [3.86, 4.46, 5.2], "W85": [0.3, 6.44, 8.84], "W86": [5.02, 11.34, 6.17], "W87": [3.14, 0.95, 10.46], "W88": [7.45, 0.43, 5.83], "W89": [0.37, 7.89, 13.74], "W90": [-0.54, 11.38, 13.96], "W91": [6.66, 1.11, 9.43], "W92": [7.64, 9.24, 4.65], "W93": [8.11, -0.36, 2.34], "W94": [3.12, 11.07, 13.69], "W95": [0.65, 2.07, 1.54], "W96": [-1.53, 11.64, 10.33], "W97": [1.44, 4.02, 11.14], "W98": [1.84, 3.31, 7.85], "W99": [6.46, 2.58, 3.63], "W100": [1.38, 9.58, 10.7], "W101": [4.5, 9.05, 0.44], "W102": [3.37, 8.0, 5.96], "W103": [5.62, 11.82, 9.71], "W104": [3.34, 6.47, 12.02], "W105": [5.26, 7.28, 3.53], "W106": [-3.26, 12.57, 14.91], "W107": [5.8, 0.74, 13.03]}}, "gap_in_hse06_ev": 3.94, "gap_in_r2scan_ev": 2.89, "levels": [{"charges": "+2/+1", "above_valence_edge_in_hse06_ev": 3.15, "below_conduction_edge_in_hse06_ev": 0.79, "above_valence_edge_in_r2scan_ev": 2.64}, {"charges": "+1/0", "above_valence_edge_in_hse06_ev": 3.91, "below_conduction_edge_in_hse06_ev": 0.02, "above_valence_edge_in_r2scan_ev": 2.93}, {"charges": "0/−1", "above_valence_edge_in_hse06_ev": 3.13, "below_conduction_edge_in_hse06_ev": 0.81, "notes_on_hse06": ["Here a carrier lies mainly on the film's atoms beyond the defect's first neighbours at charge −1, in a trap that the film has anyway or that the defect made, or the defect has moved."]}, {"charges": "−1/−2", "above_valence_edge_in_hse06_ev": null, "below_conduction_edge_in_hse06_ev": null, "notes_on_hse06": ["Here there is no value, as our model of point charges can't reliably place the carriers of charge −2."]}, {"charges": "+1/−1", "above_valence_edge_in_hse06_ev": 3.52, "below_conduction_edge_in_hse06_ev": 0.42, "notes_on_hse06": ["Here a carrier lies mainly on the film's atoms beyond the defect's first neighbours at charge −1, in a trap that the film has anyway or that the defect made, or the defect has moved."]}], "vertical_levels": [{"from_charge": "+1", "to_charge": "+2", "above_valence_edge_in_hse06_ev": 1.72, "below_conduction_edge_in_hse06_ev": 2.22}, {"from_charge": "0", "to_charge": "+1", "above_valence_edge_in_hse06_ev": 3.11, "below_conduction_edge_in_hse06_ev": 0.83}], "u_by_charge_in_hse06_ev": {"+1": 0.76}, "neutral_formation_energy_as_first_relaxed_in_hse06_ev": 3.31, "neutral_formation_energy_as_first_relaxed_in_r2scan_ev": 3.84, "states_in_hse06": [{"charge": "+2", "unpaired_electrons": 0, "lowest_of_the_charges_tried_at_fermi_levels": "unknown, as one charge has no reliable energy", "formation_energy_in_hse06_ev": -3.3, "formation_energy_in_r2scan_ev": -1.54, "correction_included_in_hse06_ev": 0.08, "O_atoms_that_moved_over_1.2_angstrom_and_may_have_moved_the_defect": 1, "unpaired_electrons_tried_in_either_method": [0], "starts": {"HSE06": 1, "r²SCAN": 12}, "largest_force_ev_per_angstrom": 0.023, "relaxed_positions_of_atoms_that_moved_over_0.15_angstrom": {"O1": [0.87, 3.78, 9.98], "O2": [3.34, 8.07, 4.15], "O5": [-0.47, 7.9, 4.36], "O6": [2.03, 1.78, 11.75], "O9": [0.98, 7.86, 9.5], "O10": [2.97, 2.47, 9.47], "O11": [0.38, 3.88, 12.73], "O12": [7.43, 4.08, 3.54], "O13": [1.36, 5.31, 8.09], "O17": [1.65, 8.23, 6.42], "O22": [6.36, 8.86, 3.24], "O23": [2.57, 3.69, 4.52], "O28": [-0.87, 7.3, 7.27], "O38": [1.13, 2.49, 7.33], "O39": [-1.09, 12.41, 6.0], "O41": [4.14, 0.35, 11.95], "O45": [2.98, 4.72, 11.77], "O47": [3.84, 9.83, 6.1], "O48": [-1.44, 9.67, 6.36], "O49": [4.51, 7.85, 1.77], "O51": [6.62, 6.42, 2.85], "O52": [5.09, 2.64, 2.54], "O58": [-1.21, 3.88, 7.79], "O63": [2.26, -0.52, 10.1], "O74": [-0.96, 5.97, 9.73], "O77": [3.44, 3.88, 7.12], "O79": [2.99, 8.3, 11.3], "W81": [-1.61, 7.95, 5.58], "W85": [0.12, 6.6, 8.61], "W87": [3.25, 0.81, 10.53], "W97": [1.56, 3.53, 11.59], "W98": [2.07, 3.52, 8.23], "W105": [5.09, 7.36, 3.54]}}, {"charge": "+1", "unpaired_electrons": 1, "carriers": "on or beside the defect", "lowest_of_the_charges_tried_at_fermi_levels": "unknown, as one charge has no reliable energy", "formation_energy_in_hse06_ev": -0.16, "formation_energy_in_r2scan_ev": 1.1, "correction_included_in_hse06_ev": 0.03, "O_atoms_that_moved_over_1.2_angstrom_and_may_have_moved_the_defect": 1, "atoms_with_most_spin": [{"atom": "W97", "spin": 0.68, "from_where_the_vacancy_was_made_angstrom": 2.8, "bonds": "O at 1.67, O at 1.95, O at 1.96, O at 1.96, O at 1.97 Å"}], "unpaired_electrons_tried_in_either_method": [1], "starts": {"HSE06": 1, "r²SCAN": 18}, "largest_force_ev_per_angstrom": 0.027, "relaxed_positions_of_atoms_that_moved_over_0.15_angstrom": {"O1": [1.31, 3.21, 8.47], "O3": [7.25, 2.73, 9.62], "O5": [-0.33, 8.03, 4.28], "O6": [2.41, 2.28, 10.65], "O9": [0.31, 8.27, 9.53], "O10": [2.94, 0.94, 8.3], "O11": [-0.04, 3.71, 11.14], "O12": [7.55, 4.12, 3.33], "O13": [1.03, 5.62, 9.36], "O15": [6.85, 0.89, 7.65], "O16": [-3.54, 3.38, 6.84], "O23": [2.63, 3.83, 4.19], "O27": [7.83, 1.58, 2.76], "O28": [-0.58, 7.11, 7.05], "O34": [2.59, 9.54, 9.31], "O38": [1.31, 1.73, 6.04], "O40": [4.42, 6.33, 13.19], "O45": [2.75, 4.77, 11.4], "O49": [4.61, 7.9, 1.77], "O51": [6.77, 6.47, 2.81], "O52": [5.3, 2.52, 2.37], "O58": [-1.11, 3.96, 7.86], "O59": [5.03, 0.91, 9.56], "O62": [8.19, -0.37, 4.28], "O63": [2.13, -0.54, 10.41], "O64": [5.49, 3.68, 4.88], "O69": [6.76, -0.69, 1.8], "O74": [-1.76, 6.45, 9.54], "O77": [3.55, 3.44, 6.68], "O79": [2.73, 8.1, 11.12], "W81": [-1.44, 7.95, 5.52], "W84": [3.9, 4.53, 5.03], "W85": [-0.28, 6.78, 8.82], "W87": [3.27, 0.76, 10.34], "W88": [7.63, 0.5, 5.91], "W91": [6.83, 1.12, 9.49], "W93": [8.27, -0.31, 2.43], "W97": [1.38, 3.93, 10.29], "W98": [2.3, 2.28, 7.29]}}, {"charge": "0", "unpaired_electrons": 0, "carriers": "on or beside the defect", "lowest_of_the_charges_tried_at_fermi_levels": "unknown, as one charge has no reliable energy", "formation_energy_in_hse06_ev": 3.76, "formation_energy_in_r2scan_ev": 4.04, "O_atoms_that_moved_over_1.2_angstrom_and_may_have_moved_the_defect": 3, "other_minima": [{"uncorrected_energy_over_this_in_hse06_ev": -0.48, "unpaired_electrons": 2, "carriers": "some trapped elsewhere in the film"}, {"uncorrected_energy_over_this_in_hse06_ev": -0.45, "unpaired_electrons": 2, "carriers": "some trapped elsewhere in the film"}, {"uncorrected_energy_over_this_in_hse06_ev": -0.33, "unpaired_electrons": 2, "carriers": "some trapped elsewhere in the film"}], "unpaired_electrons_tried_in_either_method": [0, 2], "starts": {"HSE06": 4, "r²SCAN": 24}, "largest_force_ev_per_angstrom": 0.032, "relaxed_positions_of_atoms_that_moved_over_0.15_angstrom": {"O1": [1.33, 3.17, 8.46], "O3": [7.26, 2.81, 9.63], "O5": [-0.3, 8.06, 4.27], "O6": [2.32, 2.24, 10.61], "O9": [0.28, 8.26, 9.55], "O10": [3.04, 0.88, 8.23], "O11": [-0.14, 3.66, 10.99], "O12": [7.59, 4.13, 3.33], "O13": [1.05, 5.61, 9.35], "O15": [6.89, 0.94, 7.65], "O16": [-3.54, 3.41, 6.85], "O23": [2.64, 3.84, 4.16], "O27": [7.83, 1.58, 2.76], "O28": [-0.5, 7.11, 7.02], "O31": [6.77, 1.09, 11.55], "O34": [2.57, 9.53, 9.3], "O38": [1.3, 1.68, 6.05], "O40": [4.42, 6.28, 13.17], "O45": [2.74, 4.75, 11.4], "O51": [6.81, 6.47, 2.81], "O52": [5.33, 2.56, 2.36], "O56": [8.07, -0.33, 9.83], "O58": [-1.08, 3.97, 7.82], "O59": [5.08, 1.02, 9.59], "O62": [8.18, -0.37, 4.28], "O63": [2.15, -0.55, 10.43], "O64": [5.49, 3.7, 4.86], "O68": [4.47, 5.73, 3.63], "O69": [6.74, -0.69, 1.82], "O74": [-1.76, 6.38, 9.47], "O77": [3.54, 3.44, 6.66], "O79": [2.69, 8.05, 11.09], "W81": [-1.39, 7.97, 5.53], "W84": [3.89, 4.52, 5.05], "W85": [-0.26, 6.75, 8.8], "W87": [3.25, 0.76, 10.26], "W88": [7.63, 0.54, 5.93], "W91": [6.87, 1.19, 9.51], "W93": [8.25, -0.33, 2.44], "W97": [1.35, 3.87, 10.27], "W98": [2.31, 2.24, 7.29]}}, {"charge": "−1", "unpaired_electrons": 3, "carriers": "some trapped elsewhere in the film", "lowest_of_the_charges_tried_at_fermi_levels": "unknown, as one charge has no reliable energy", "formation_energy_in_hse06_ev": 6.89, "correction_included_in_hse06_ev": 0.07, "O_atoms_that_moved_over_1.2_angstrom_and_may_have_moved_the_defect": 2, "atoms_with_most_spin": [{"atom": "W104", "spin": 0.72, "from_where_the_vacancy_was_made_angstrom": 5.0, "bonds": "O at 1.67, O at 1.94, O at 1.97, O at 1.98, O at 2.03 Å"}, {"atom": "W91", "spin": 0.59, "from_where_the_vacancy_was_made_angstrom": 6.1, "bonds": "O at 1.67, O at 1.94, O at 1.98, O at 1.98, O at 1.99 Å"}, {"atom": "W94", "spin": 0.58, "from_where_the_vacancy_was_made_angstrom": 8.6, "bonds": "O at 1.72, O at 1.94, O at 1.97, O at 1.99, O at 2.00, O at 2.18 Å"}], "other_minima": [{"uncorrected_energy_over_this_in_hse06_ev": 0.04, "unpaired_electrons": 1}], "unpaired_electrons_tried_in_either_method": [1, 3], "starts": {"HSE06": 5, "r²SCAN": 43}, "largest_force_ev_per_angstrom": 0.034, "relaxed_positions_of_atoms_that_moved_over_0.15_angstrom": {"O1": [1.42, 5.03, 8.16], "O2": [3.69, 8.23, 3.94], "O4": [1.73, 6.72, 13.18], "O6": [1.57, 2.07, 11.3], "O7": [0.31, 8.59, 12.17], "O8": [4.99, 2.11, 13.93], "O9": [0.67, 7.35, 9.82], "O10": [2.67, 2.5, 9.11], "O11": [0.34, 3.84, 13.13], "O12": [7.73, 4.03, 3.51], "O13": [0.19, 4.68, 10.43], "O14": [2.89, 12.92, 12.99], "O16": [-3.49, 3.43, 6.79], "O17": [1.91, 8.61, 6.07], "O19": [4.04, 7.85, 7.72], "O20": [4.9, 11.49, 7.83], "O21": [-0.82, 11.61, 12.26], "O22": [6.73, 8.83, 3.3], "O23": [2.72, 3.71, 4.2], "O24": [5.04, 9.51, 9.79], "O25": [6.37, 9.65, 0.5], "O27": [7.77, 1.61, 2.59], "O28": [-0.36, 6.95, 7.29], "O30": [6.47, 11.38, 11.16], "O31": [6.38, 1.07, 11.5], "O32": [2.0, 10.62, 11.87], "O33": [3.94, 11.93, 10.26], "O34": [2.34, 9.3, 9.25], "O35": [6.63, 10.68, 5.08], "O36": [6.33, -1.33, 5.65], "O37": [7.18, 10.77, 8.71], "O38": [1.24, 2.66, 6.64], "O39": [-0.63, 12.19, 6.2], "O40": [4.62, 6.64, 13.21], "O41": [3.82, 0.84, 11.97], "O42": [4.23, 6.65, 10.27], "O45": [2.73, 4.7, 11.78], "O46": [-1.85, 11.27, 8.6], "O47": [4.32, 9.82, 5.96], "O48": [-1.24, 9.52, 6.62], "O49": [4.92, 7.8, 1.65], "O52": [5.29, 2.68, 2.37], "O54": [3.25, 6.23, 5.69], "O57": [1.13, 7.06, -1.91], "O58": [-1.13, 4.1, 8.12], "O59": [4.62, 0.88, 9.48], "O60": [8.61, 12.54, -2.33], "O61": [6.06, 11.99, -0.84], "O62": [8.33, -0.19, 4.27], "O64": [5.53, 3.78, 4.84], "O65": [0.0, 10.37, 10.09], "O66": [9.05, 9.85, 1.46], "O67": [9.22, -1.95, 2.32], "O68": [4.41, 5.75, 3.44], "O69": [6.77, -0.79, 1.96], "O70": [-0.57, 9.47, 14.41], "O72": [-2.71, 10.15, 10.9], "O73": [-2.8, 11.04, 14.08], "O74": [-1.82, 6.39, 9.47], "O76": [1.93, 3.11, 1.48], "O77": [3.73, 3.95, 6.76], "O78": [1.07, 7.67, 15.67], "O80": [6.44, 12.98, 6.3], "W81": [-1.22, 7.81, 5.83], "W82": [3.88, 8.28, 9.45], "W84": [3.94, 4.64, 4.89], "W85": [-0.23, 6.1, 8.99], "W86": [5.25, 11.39, 6.05], "W88": [7.62, 0.58, 6.02], "W89": [0.39, 7.75, 13.96], "W90": [-0.7, 11.26, 14.02], "W91": [6.55, 1.07, 9.52], "W92": [7.84, 9.18, 4.74], "W93": [8.3, -0.3, 2.46], "W94": [2.95, 11.14, 13.77], "W96": [-1.68, 11.4, 10.45], "W97": [1.16, 3.81, 11.66], "W98": [2.25, 3.53, 7.68], "W99": [6.54, 2.6, 3.49], "W100": [1.28, 9.4, 10.87], "W102": [3.48, 8.1, 5.75], "W105": [5.44, 7.33, 3.42], "W106": [-3.46, 12.52, 14.89], "W107": [5.66, 0.78, 13.12]}}, {"charge": "−2", "unpaired_electrons": 4, "carriers": "some trapped elsewhere in the film", "lowest_of_the_charges_tried_at_fermi_levels": "unknown, as one charge has no reliable energy", "formation_energy_in_r2scan_ev": 9.62, "atoms_with_most_spin": [{"atom": "W97", "spin": 0.7, "from_where_the_vacancy_was_made_angstrom": 2.8, "bonds": "O at 1.67, O at 1.95, O at 1.95, O at 1.96, O at 1.97 Å"}, {"atom": "W94", "spin": 0.6, "from_where_the_vacancy_was_made_angstrom": 8.7, "bonds": "O at 1.74, O at 1.93, O at 1.95, O at 1.99, O at 2.04, O at 2.07 Å"}, {"atom": "W91", "spin": 0.59, "from_where_the_vacancy_was_made_angstrom": 6.0, "bonds": "O at 1.67, O at 1.91, O at 1.97, O at 1.97, O at 2.00 Å"}, {"atom": "W105", "spin": 0.57, "from_where_the_vacancy_was_made_angstrom": 6.4, "bonds": "O at 1.79, O at 1.92, O at 1.92, O at 1.94, O at 2.05, O at 2.06 Å"}], "other_minima": [{"uncorrected_energy_over_this_in_hse06_ev": 0.11, "unpaired_electrons": 4}, {"uncorrected_energy_over_this_in_hse06_ev": 0.8, "unpaired_electrons": 0, "carriers": "on or beside the defect"}, {"uncorrected_energy_over_this_in_hse06_ev": 1.03, "unpaired_electrons": 0}], "unpaired_electrons_tried_in_either_method": [0, 2, 4], "starts": {"HSE06": 7, "r²SCAN": 49}, "largest_force_ev_per_angstrom": 0.017, "relaxed_positions_of_atoms_that_moved_over_0.15_angstrom": {"O1": [1.17, 3.36, 8.49], "O5": [-0.28, 7.88, 4.28], "O6": [2.46, 2.38, 10.53], "O8": [5.01, 2.12, 13.81], "O9": [0.23, 8.37, 9.58], "O10": [2.73, 1.03, 8.21], "O11": [-0.02, 3.67, 11.27], "O13": [0.91, 5.69, 9.52], "O23": [2.5, 3.8, 4.17], "O26": [5.71, 7.45, 5.16], "O27": [7.82, 1.59, 2.79], "O28": [-0.46, 7.1, 7.09], "O34": [2.58, 9.53, 9.34], "O35": [6.43, 10.52, 5.19], "O37": [7.14, 10.85, 8.62], "O38": [1.08, 1.89, 6.0], "O39": [-0.84, 12.27, 6.1], "O40": [4.39, 6.35, 13.25], "O41": [3.98, 0.62, 11.88], "O45": [2.72, 4.78, 11.47], "O46": [-1.76, 11.27, 8.57], "O47": [4.21, 9.66, 6.16], "O51": [6.88, 6.41, 2.74], "O52": [5.34, 2.59, 2.33], "O56": [8.05, -0.36, 9.78], "O58": [-1.32, 3.95, 7.81], "O59": [4.87, 0.67, 9.44], "O64": [5.37, 3.6, 4.88], "O65": [0.3, 10.88, 10.15], "O68": [4.33, 5.66, 3.54], "O69": [6.73, -0.67, 1.78], "O74": [-1.9, 6.59, 9.49], "O77": [3.4, 3.47, 6.66], "O79": [2.69, 8.07, 11.13], "W81": [-1.4, 7.91, 5.53], "W84": [3.81, 4.55, 4.91], "W85": [-0.35, 6.86, 8.88], "W87": [3.23, 0.77, 10.28], "W89": [0.35, 7.94, 13.89], "W93": [8.23, -0.31, 2.45], "W94": [3.01, 11.13, 13.81], "W97": [1.33, 3.96, 10.34], "W98": [2.1, 2.4, 7.27]}}]}